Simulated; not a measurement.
{"formula": "Ba2CoSi2O7", "space_group": "P-42_1m", "property": "Bader charges", "method": {"name": "r²SCAN+U (U = 2.3 eV on Co), with Bader's analysis of the density", "program": "our DFT code", "known_error": "In our tests on over 100 crystals, our DFT code's and VASP's mean charges of an element differed by 0.01 e in the median, and by about 0.3 e at most, in perchlorates, where our DFT code's match a calculation with all the electrons."}, "notes": ["Sites are numbered by element in the order of the structure's list, and are given only where an element's atoms differ by 0.05 e or more.", "A Bader charge is not an oxidation state: in a salt it's usually smaller, and in an alloy it also counts how the atoms share the space.", "Our own script averages the atoms' charges, and gives any maximum of the density on a bond between two like atoms of a non-metal or metalloid to those atoms.", "The remaining notes are on the crystal's structure and ground state.", "In our tests on oxides, the gap in r²SCAN with a U missed measured ones by 0.5 eV on average, and was about as often too wide as too narrow.", "r²SCAN+U can choose the wrong magnetic order, or give one to a crystal that really has none."], "structure": {"cell": {"a": 8.239, "c": 5.415}, "sites": [["Ba", "4e", 0.1653, 0.6653, 0.4906], ["Co", "2a", 0, 0, 0], ["Si", "4e", 0.3637, 0.8637, 0.042], ["O", "2c", 0, 0.5, 0.8629], ["O", "4e", 0.3602, 0.8602, 0.746], ["O", "8f", 0.0779, 0.1962, 0.8222]], "relaxed_in": "r²SCAN+U (U = 2.3 eV on Co)", "starting_structure": "a measured one from the Crystallography Open Database"}, "values": {"mean_charges_e": {"Ba": 1.64, "Co": 1.39, "Si": 3.3, "O": -1.61}, "charges_of_unlike_sites_e": {"O1": -1.7, "O2": -1.63, "O3": -1.58}, "mean_basin_volumes_Å3": {"Ba": 24.4, "Co": 12.2, "Si": 2.9, "O": 16.6}}, "ground_state": {"method": "r²SCAN+U", "program": "our DFT code", "energy_above_hull_meV_per_atom": 0, "magnetic_order": "antiferromagnetic"}, "run_times": {"this_property": ["Our DFT code, r²SCAN+U single point with Bader charges (24 atoms, 175 k-points, spin-polarised): 80 s on 16 vCPUs (AMD EPYC)."]}}